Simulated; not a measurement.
{"formula": "Cs2LiPS4", "space_group": "Fddd", "property": "Bader charges", "method": {"name": "r²SCAN+rVV10, with Bader's analysis of the density", "program": "our DFT code", "known_error": "In our tests on over 100 crystals, our DFT code's and VASP's mean charges of an element differed by 0.01 e in the median, and by about 0.3 e at most, in perchlorates, where our DFT code's match a calculation with all the electrons."}, "notes": ["A Bader charge is not an oxidation state: in a salt it's usually smaller, and in an alloy it also counts how the atoms share the space.", "Our own script averages the atoms' charges, and gives any maximum of the density on a bond between two like atoms of a non-metal or metalloid to those atoms.", "The remaining notes are on the crystal's structure and ground state.", "The gap in r²SCAN+rVV10 is typically 20 to 30% too narrow, by our tests."], "caution": "The crystal's structure or ground state is in some doubt; see the notes after the results.", "values": {"mean_charges_e": {"Cs": 0.83, "Li": 0.87, "P": 1.56, "S": -1.03}, "mean_basin_volumes_Å3": {"Cs": 39.3, "Li": 3.4, "P": 10.2, "S": 35.3}}, "structure": {"origin_choice": 2, "cell": {"a": 5.8, "b": 13.316, "c": 24.214}, "sites": [["Cs", "16g", 0.125, 0.125, 0.3008], ["Li", "8a", 0.125, 0.125, 0.125], ["P", "8b", 0.125, 0.125, 0.625], ["S", "32h", 0.0822, 0.2868, 0.8264]], "relaxed_in": "r²SCAN+rVV10", "starting_structure": "a calculated one from the Alexandria database"}, "ground_state": {"method": "r²SCAN+rVV10", "program": "our DFT code", "energy_above_hull_meV_per_atom": 29, "magnetic_order": "none"}, "notes_on_the_results": {"notes": ["The remaining notes are on the crystal's structure and ground state.", "The crystal lies 29 meV per atom above another structure of this formula, one from our own calculations in space group C2/c."]}, "run_times": {"this_property": ["Our DFT code, r²SCAN+rVV10 single point with Bader charges (16 atoms, 120 k-points): 24 s on 16 vCPUs (Intel Xeon)."]}}